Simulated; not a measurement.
{"formula": "K2Sr(SeO4)2", "space_group": "R-3m", "property": "band gap", "method": {"name": "HSE06, without phonons or spin–orbit coupling, but for the values that name the coupling", "program": "dft"}, "structure": {"cell": {"a": 5.673, "c": 21.152}, "sites": [["K", "6c", 0, 0, 0.1992], ["Sr", "3a", 0, 0, 0], ["Se", "6c", 0, 0, 0.4012], ["O", "6c", 0, 0, 0.3236], ["O", "18h", 0.1586, 0.8414, 0.5733]], "relaxed_in": "r²SCAN", "starting_structure": "a calculated one, made by putting other elements into a structure from the Materials Project or the Crystallography Open Database and relaxing it with the learned potential PET-OMat"}, "values": {"band_gap_eV": 6.05, "gap_type": "direct", "valence_top_at": "Γ", "conduction_bottom_at": "Γ", "least_direct_gap_eV": 6.05, "band_gap_with_spin_orbit_eV": 6.05}, "ground_state": {"method": "r²SCAN", "program": "dft", "energy_above_hull_meV_per_atom": 0, "band_gap_eV": 4.76, "magnetic_order": "none"}, "notes_on_the_results": {"notes": ["Spin–orbit coupling doesn't change the gap in r²SCAN on this structure, and so is taken not to change HSE06's."], "on_the_method": {"known_error": "In our tests on 19 crystals other than halides to which it gave over 6 eV, HSE06 missed the measured gap, mostly an edge of absorption, by 0.65 eV on average, and was usually too narrow."}}, "run_times": {"this_property": ["HSE06 single point with band energies (13 atoms, 36 k-points, bands at 2 k-points): 15 s on 16 vCPUs (AMD EPYC).", "r²SCAN+SOC single point with band energies (13 atoms, 4×4×4 k-mesh, with a search for the band edges over many further k-points): 8 s on 16 vCPUs (AMD EPYC).", "Together these used 6.1 vCPU-minutes.", "Of these, the runs added for a study of the band edges with spin–orbit coupling (methods run: r²SCAN+SOC) used 2.1 vCPU-minutes.", "A calculation may also rest on runs that weren't added for it."]}}